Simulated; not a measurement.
{"formula": "RbAlF4", "space_group": "P4/mbm", "property": "spin–orbit splittings at the band edges", "method": {"name": "r²SCAN with spin–orbit coupling", "program": "dft", "known_error": "In our tests on 11 semiconductors with no atom heavier than tellurium, r²SCAN's split-off energies were typically 5% under the measured ones (in Carrier and Wei, arXiv:cond-mat/0403409), while its gaps are usually too narrow, and its spin splittings have had only one test against measurement (Sakano et al., arXiv:1205.3005)."}, "notes": ["The bands, and so the gap, were made self-consistent with spin–orbit coupling, with no atom moved.", "The crystal has an inversion, which with time reversal keeps every level twofold, so no band's spins are split.", "The remaining notes are on the crystal's structure and ground state.", "The gap of a halide in r²SCAN is typically 25 to 35% too narrow, by our tests."], "values": {"r²SCAN_gap_without_the_coupling_eV": 8.19, "r²SCAN_gap_with_the_coupling_eV": 8.19, "valence_top_at": "Z", "conduction_bottom_at": "Γ", "valence_spin_splitting_meV": 0, "valence_spin_splitting_coefficient_α_eV_Å": 0, "conduction_spin_splitting_meV": 0, "conduction_spin_splitting_coefficient_α_eV_Å": 0}, "structure": {"cell": {"a": 5.112, "c": 6.287}, "sites": [["Rb", "2c", 0, 0.5, 0.5], ["Al", "2a", 0, 0, 0], ["F", "4e", 0, 0, 0.2804], ["F", "4g", 0.2054, 0.7054, 0]], "relaxed_in": "r²SCAN", "starting_structure": "a measured one from the Crystallography Open Database"}, "ground_state": {"method": "r²SCAN", "program": "dft", "energy_above_hull_meV_per_atom": 0, "magnetic_order": "none"}, "notes_on_the_results": {"notes": ["Without the coupling, neither edge is a threefold level that lies clear of the other bands, so no split-off energy is given."]}, "run_times": {"this_property": ["r²SCAN+SOC single point with band energies (12 atoms, 64 k-points, with a search for the band edges over many further k-points): 6 s on 16 vCPUs (AMD EPYC)."]}}